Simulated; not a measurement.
{"formula": "LaCo2Si4", "space_group": "Pnma", "property": "orbital make-up of the electronic states", "method": {"name": "r²SCAN, with Löwdin's projections of the states", "program": "our DFT code", "known_error": "In our tests on 61 crystals, our DFT code and VASP agreed within 0.05 eV on a centre and 1 point on a share nine times in ten, but another choice of orbitals often changes a share by 10 to 60% of itself, and typically moves a centre by 0.1 eV, or by 0.3 for an early metal's d and 0.7 for a metal's p."}, "notes": ["Our DFT code projects the states on free atoms' orbitals, made orthogonal by Löwdin's method, and our own script averages over energy, so counts and shares are approximate.", "A shell's centre is the mean energy of the middle 80% of its filled states, over all its element's atoms, and its marks are the means around their 10% and 90% points. Its count includes its share of the bonds, so a formally empty shell has one too.", "Energies are from the Fermi level, and states are counted down to −12 eV, or −17 for La 5d and Si 3p. A shell may have gaps between its marks, so its centre is a mean and needn't be a level. Weight in a distant band can pull a mark far out, and the centre too.", "Densities of states are of both spins, and are converged to about 5%, except beside narrow peaks and in dips. Those at the Fermi level are averaged over about 0.1 eV, so beside a steep edge they take in its tail.", "The rest of the states lies in shells that aren't named, such as most elements' outer s, or in no orbital, as between the atoms. Most metals' empty p shells aren't projected on, so their neighbours' counts and shares take in part of that weight.", "The d shell of La is wide enough to take in part of the neighbours' states, so its weight in the filled states and at the Fermi level can be too high.", "The f shell of La is empty in the free atom, so its count is mixed in from other states, and its weight in the filled states and at the Fermi level depends much on the projection.", "The remaining notes are on the crystal's structure and ground state.", "r²SCAN puts the magnetic metals Cr, Fe and Co too low in energy beside many of their compounds, so one that has been made can seem unstable, most of all where that element is among its competing phases."], "caution": "The crystal's structure or ground state is in some doubt; see the notes after the results.", "values": {"filled_shells": {"La 5d": {"electrons_per_atom": 2.4, "centre_eV": -3.3, "lower_mark_eV": -8.7, "upper_mark_eV": -0.9}, "La 4f": {"electrons_per_atom": 0.2, "centre_eV": -2.05, "lower_mark_eV": -5.7, "upper_mark_eV": -0.3}, "Co 3d": {"electrons_per_atom": 8.1, "centre_eV": -2.4, "lower_mark_eV": -4.7, "upper_mark_eV": -1.1}, "Si 3p": {"electrons_per_atom": 2.7, "centre_eV": -4.63, "lower_mark_eV": -9.7, "upper_mark_eV": -1.4}}, "states_at_the_fermi_level_per_eV_per_atom": 0.31, "mean_states_per_eV_per_atom_in_ranges_from_the_fermi_level": {"−1.5 to 0 eV": 0.46, "−0.3 to 0 eV": 0.3, "0 to 0.3 eV": 0.36, "0 to 1.5 eV": 0.43}, "shares_at_the_fermi_level_percent": {"Co 3d": 46, "Si 3p": 27, "La 5d": 15, "La 4f": 4, "the rest": 9}, "states_at_the_fermi_level_per_eV_per_atom_of_its_element": {"La 5d": 0.32, "La 4f": 0.076, "Co 3d": 0.5, "Si 3p": 0.14}}, "structure": {"cell": {"a": 16.119, "b": 3.899, "c": 6.643}, "sites": [["La", "4c", 0.1137, 0.25, 0.0084], ["Co", "4c", 0.2293, 0.25, 0.5489], ["Co", "4c", 0.4636, 0.25, 0.8622], ["Si", "4c", 0.0952, 0.25, 0.499], ["Si", "4c", 0.2926, 0.25, 0.2334], ["Si", "4c", 0.3107, 0.25, 0.8474], ["Si", "4c", 0.4639, 0.25, 0.2154]], "relaxed_in": "r²SCAN", "starting_structure": "a guess, made by putting other elements into a known structure and scaling its cell"}, "ground_state": {"method": "r²SCAN", "program": "our DFT code", "energy_above_hull_meV_per_atom": 36, "magnetic_order": "none"}, "notes_on_the_results": {"notes": ["Within 1.5 eV of the Fermi level the density of states, per eV and atom and averaged over about 0.1 eV, is highest (1.04) at the lower end of that range. Within 1.5 eV of the Fermi level it is lowest (0.23) at −0.70 eV.", "The remaining notes are on the crystal's structure and ground state.", "The crystal's relaxation moved far from the starting structure."]}, "run_times": {"this_property": ["Our DFT code, r²SCAN single point with density of states (28 atoms, 162 k-points, 680-point k-mesh for the density of states): 79 s on 16 vCPUs (AMD EPYC)."]}}